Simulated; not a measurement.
{"formula": "Zr3Zn2In", "space_group": "P4/mmm", "property": "Bader charges", "method": {"name": "r²SCAN, with Bader's analysis of the density", "program": "our DFT code", "known_error": "In our tests on over 100 crystals, our DFT code's and VASP's mean charges of an element differed by 0.01 e in the median, and by about 0.3 e at most, in perchlorates, where our DFT code's match a calculation with all the electrons."}, "notes": ["Sites are numbered by element in the order of the structure's list, and are given only where an element's atoms differ by 0.05 e or more.", "A Bader charge is not an oxidation state: in a salt it's usually smaller, and in an alloy it also counts how the atoms share the space.", "Our own script averages the atoms' charges, and gives any maximum of the density on a bond between two like atoms of a non-metal or metalloid to those atoms.", "Electrons between the atoms, as in an electride, count as an atom's unless the density has a maximum there."], "values": {"mean_charges_e": {"Zr": 0.99, "Zn": -1.06, "In": -0.86}, "charges_of_unlike_sites_e": {"Zr1": 1.06, "Zr2": 0.96}, "mean_basin_volumes_Å3": {"Zr": 17.4, "Zn": 20.0, "In": 25.2}}, "structure": {"cell": {"a": 3.138, "c": 11.892}, "sites": [["Zr", "1a", 0, 0, 0], ["Zr", "2g", 0, 0, 0.3142], ["Zn", "2h", 0.5, 0.5, 0.1575], ["In", "1d", 0.5, 0.5, 0.5]], "relaxed_in": "r²SCAN", "starting_structure": "a calculated one from the Alexandria database"}, "ground_state": {"method": "r²SCAN", "program": "our DFT code", "energy_above_hull_meV_per_atom": 39, "magnetic_order": "none"}, "run_times": {"this_property": ["Our DFT code, r²SCAN single point with Bader charges (6 atoms, 726 k-points): 15 s on 4 vCPUs (AMD EPYC)."]}}